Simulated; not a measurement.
{"formula": "PaCl4", "space_group": "I4_1/amd", "property": "phonon spectrum", "method": {"name": "harmonic phonons by finite displacements in r²SCAN+rVV10", "program": "The DFT code for the forces and phonopy 4.13 for the interpolation, with our own scripts for the force constants and sums", "known_error": "In our tests of r²SCAN on magnetic insulators, mostly with a U, the highest optical frequency at Γ, without any longitudinal shift, was typically 1% from the measured one and at worst 35% (17 crystals), and the entropy, which lacks the spins' part, up to 22% too low (4)."}, "notes": ["The force constants are from frozen waves at 4 distinct wavevectors, on a superlattice that is at least 14 Å across.", "The LO–TO splitting is from Born charges and ε∞ found by perturbation theory with PBEsol+U, on the crystal as relaxed in PBEsol+U, with a U of 4 eV on Pa, so the longitudinal modes and the highest frequency are less sure than the rest.", "The sums over the modes are given whether or not the crystal survives to each temperature, and leave out anharmonicity, thermal expansion and the spins' part.", "An instability between the calculated wavevectors could be missed, as could a weak one to a uniform strain.", "The Debye temperature is that of a Debye spectrum with the same mean frequency, and can lie far from the usual one, which rests on the sound waves.", "The dispersion's lines are in the reciprocal axes of the conventional cell, and run from Γ up to the wave that doubles the primitive cell. A point with * is interpolated, which is least sure for the lowest branches, and can make a real mode imaginary. At ζ = 0 the longitudinal modes have their shift for that direction.", "Wavevectors q are in the reciprocal axes of the conventional cell.", "The vibrations are calculated without spin–orbit coupling, which can shift them with such heavy atoms.", "The remaining notes are on the crystal's structure and ground state.", "Few compounds of Pa have been made, so a missing competing phase is likelier than usual.", "A partly filled 5f shell has several states in r²SCAN, and a calculation can end in one that is up to 0.1 eV per atom above the lowest, with another gap and another ranking of the magnetic orders.", "r²SCAN puts the filled 5f levels of protactinium too high and the empty ones too low, so the real gap may be much wider than r²SCAN's, as it was by 1.5 to 2 eV in our tests of three dioxides.", "With spin–orbit coupling a gap in r²SCAN+rVV10 is usually too narrow, so it needn't be nearer the real one than the gap without.", "r²SCAN+rVV10 can choose the wrong magnetic order, or give one to a crystal that really has none."], "caution": "Some of these results are doubtful; see the notes after them.", "structure": {"origin_choice": 2, "cell": {"a": 8.384, "c": 7.481}, "sites": [["Pa", "4a", 0, 0.75, 0.125], ["Cl", "16h", 0, 0.0619, 0.2009]], "relaxed_in": "r²SCAN+rVV10", "starting_structure": "a measured one from the Crystallography Open Database"}, "values": {"has_imaginary_modes": null, "highest_frequency_cm-1": 325, "optical_frequencies_at_gamma_cm-1": [14, 60, 60, 66, 68, 77, 94, 94, 100, 100, 132, 149, 149, 162, 180, 188, 188, 197, 210, 223, 223, 264, 265, 265, 280, 305, 325], "frequencies_at_zone_boundary_cm-1": {"q = (1/2, 0, 1/2)": [33, 40, 44, 52, 56, 72, 77, 80, 82, 96, 96, 105, 107, 119, 154, 162, 174, 175, 184, 185, 191, 207, 222, 254, 265, 265, 281, 297, 303, 312], "q = (0, 0, 1)": [42, 42, 59, 59, 72, 72, 74, 74, 82, 82, 97, 97, 119, 119, 141, 141, 184, 184, 184, 184, 203, 203, 221, 221, 267, 267, 293, 293, 309, 309], "q = (1/2, 1/2, 0)": [45, 45, 61, 61, 70, 70, 75, 75, 92, 92, 93, 93, 126, 126, 152, 152, 175, 175, 186, 186, 194, 194, 242, 242, 277, 277, 280, 280, 316, 316]}, "dispersion_cm-1": {"(ζ, 0, 0)": {"ζ = 0": [0, 0, 0, 14, 60, 60, 66, 68, 77, 94, 100, 100, 116, 132, 149, 162, 165, 180, 188, 188, 197, 210, 223, 264, 265, 265, 280, 295, 305, 325], "ζ = 1/2*": [33, 39, 46, 58, 66, 71, 73, 78, 78, 89, 97, 98, 123, 127, 144, 151, 174, 183, 186, 186, 193, 206, 222, 250, 266, 267, 282, 296, 311, 318], "ζ = 1": [42, 42, 59, 59, 72, 72, 74, 74, 82, 82, 97, 97, 119, 119, 141, 141, 184, 184, 184, 184, 203, 203, 221, 221, 267, 267, 293, 293, 309, 309]}, "(ζ, ζ, 0)": {"ζ = 0": [0, 0, 0, 14, 60, 60, 66, 68, 77, 94, 100, 100, 116, 132, 149, 162, 165, 180, 188, 188, 197, 210, 223, 264, 265, 265, 280, 295, 305, 325], "ζ = 1/4*": [26, 37, 43, 59, 63, 64, 67, 70, 77, 92, 99, 101, 119, 130, 149, 158, 168, 183, 183, 189, 193, 203, 230, 253, 270, 273, 279, 290, 309, 323], "ζ = 1/2": [45, 45, 61, 61, 70, 70, 75, 75, 92, 92, 93, 93, 126, 126, 152, 152, 175, 175, 186, 186, 194, 194, 242, 242, 277, 277, 280, 280, 316, 316]}, "(0, 0, ζ)": {"ζ = 0": [0, 0, 0, 14, 60, 60, 66, 68, 77, 94, 94, 100, 100, 132, 149, 149, 180, 188, 188, 197, 210, 216, 223, 223, 264, 265, 265, 280, 305, 325], "ζ = 1/2*": [25, 30, 30, 55, 67, 67, 67, 73, 73, 84, 84, 115, 115, 118, 153, 153, 176, 185, 185, 186, 206, 208, 222, 222, 265, 265, 275, 292, 301, 320], "ζ = 1": [42, 42, 59, 59, 72, 72, 74, 74, 82, 82, 97, 97, 119, 119, 141, 141, 184, 184, 184, 184, 203, 203, 221, 221, 267, 267, 293, 293, 309, 309]}}, "density_of_states": {"bin_width_cm-1": 20, "percent_of_modes": [0, 3, 10, 13, 11, 6, 3, 6, 6, 11, 3, 4, 3, 8, 5, 6, 1]}, "mean_frequency_cm-1": 157, "mean_frequency_by_element_cm-1": {"Pa": 100, "Cl": 171}, "debye_temperature_of_the_mean_frequency_K": 301, "widest_gap_cm-1": 9, "branch_groups": [{"branches": 14, "range_cm-1": [0, 132], "kinetic_energy_percent": {"Cl": 64, "Pa": 36}}, {"branches": 16, "range_cm-1": [141, 325], "kinetic_energy_percent": {"Cl": 94}}], "zero_point_energy_meV_per_atom": 29.1, "vibrational_free_energy_meV_per_atom": {"50 K": 28, "100 K": 23, "200 K": 0, "298 K": -34, "600 K": -179, "1000 K": -432}, "vibrational_entropy_J_per_K_mol_atoms": {"50 K": 5.8, "100 K": 14.7, "200 K": 28.2, "298 K": 37.3, "600 K": 54.2, "1000 K": 66.8}, "isochoric_heat_capacity_J_per_K_mol_atoms": {"50 K": 9.1, "100 K": 16.5, "200 K": 22.0, "298 K": 23.5, "600 K": 24.6, "1000 K": 24.8}, "isochoric_specific_heat_at_298_K_J_per_g_K": 0.315, "mean_on_site_force_constant_N_per_m": {"Pa": 196, "Cl": 76}, "rms_displacement_along_one_axis_at_298_K_Å": null, "rms_displacement_along_one_axis_at_0_K_Å": null, "rms_displacement_by_axis_at_298_K_Å": null}, "ground_state": {"method": "r²SCAN+rVV10", "program": "dft", "energy_above_hull_meV_per_atom": 0, "magnetic_order": "antiferromagnetic"}, "notes_on_the_results": {"notes": ["The optical frequencies at Γ are without the shift of the longitudinal modes, which takes none above the highest.", "The zone's boundary is listed only where a wave doubles the cell. The softest mode there has 50% of its kinetic energy on Cl and 50% on Pa, and moves the atoms mostly perpendicular to c. Cl moves furthest.", "A mode at Γ or on the zone's boundary is too soft, beside the calculation's noise, to be sure of its frequency or that it's real, so the displacements are unsettled and may be far off, and the sums at 50 to 200 K are less sure than the rest.", "The forces are those of its calculated antiferromagnetic order at 0 K.", "The remaining notes are on the crystal's structure and ground state.", "The ground state's moments on protactinium are the spins alone, without the orbital moments that spin–orbit coupling brings. The real moments on protactinium, and their order, may be quite different, or they may vanish."]}, "run_times": {"this_property": ["r²SCAN+rVV10 single point, 23 runs (spin-polarised): from 50 s (10 atoms, 6×6×6 k-mesh) to 7.9 min (20 atoms, 108 k-points) on 16 vCPUs (AMD EPYC), summing to 2.1 h.", "PBEsol+U single point, 5 runs (10 atoms, spin-polarised): from 9 s (3×3×3 k-mesh, light settings) to 49 s (192 k-points) on 4 vCPUs (AMD EPYC), summing to 1.7 min.", "PBEsol+U search for the lowest filling of the orbitals, 2 runs (10 atoms, 2×2×2 k-mesh, spin-polarised, light settings): 5 to 17 s each on 4 vCPUs (AMD EPYC).", "PBEsol+U relaxation (10 atoms, 32 k-points, spin-polarised, 5 steps): 47 s on 4 vCPUs (AMD EPYC).", "PBEsol+U single point with band energies, 2 runs (10 atoms, 192 k-points, spin-polarised): 53 s (bands at 13 k-points) and 68 s (bands at 36 k-points) on 4 vCPUs (AMD EPYC).", "PBEsol+U DFPT permittivity and Born charges with their ground state (10 atoms, 32 k-points, 32-point k-mesh for the field's response in a reduced basis, 160-point k-mesh for the sum of the electric susceptibility, spin-polarised): 3.2 min on 4 vCPUs (AMD EPYC).", "phonopy, phonon spectrum and thermal properties from given force constants (10 atoms): 3 s on 4 vCPUs (AMD EPYC).", "phonopy, phonon density of states from given force constants (10 atoms): 2 s on 4 vCPUs (AMD EPYC).", "phonopy, phonon dispersion from given force constants (10 atoms): 2 s on 4 vCPUs (AMD EPYC).", "Together these used 34 vCPU-hours."]}}